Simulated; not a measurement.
{"formula": "Mo2Ni3Si", "space_group": "Amm2", "property": "magnetic ground state among collinear orders", "method": {"name": "r²SCAN", "program": "dft", "known_error": "On metals of V to Ni other than oxides and halides in our tests, it told rightly whether a magnet has a net moment or is an antiferromagnet in 82 of 96, made strong magnets' net moments 14% too large on average, and gave moments to 13 of 22 that have no magnetic order. Its competing phases and elements may have used any of our builds. Put on one zero, their energies agreed within 0.13 meV per atom in nine of ten, but about one magnetic run in fifty ended in another state."}, "notes": ["The moments are spins alone, and a site's is that within a sphere whose radius is about 0.4 of its atom's shortest bond.", "A label such as Mo1 counts that element's sites, in the structure's order.", "The polarisation is averaged over about 0.1 eV.", "Moments that are too large can reverse the polarisation's sign, as they do in iron.", "In our tests r²SCAN made most magnetic metals' net moments too large, a few by over half. A weak moment can be several times too large, and even a large one may not be real."], "caution": "Some of these results are doubtful; see the notes after them.", "structure": {"cell": {"a": 7.546, "b": 4.746, "c": 8.071}, "sites": [["Mo", "4c", 0.183, 0, 0], ["Mo", "4c", 0.3113, 0, 0.3288], ["Ni", "2a", 0, 0, 0.4955], ["Ni", "2b", 0.5, 0, 0.8481], ["Ni", "4c", 0.2586, 0, 0.6595], ["Ni", "4d", 0, 0.2469, 0.2494], ["Si", "4e", 0.5, 0.2471, 0.0848]], "relaxed_in": "r²SCAN", "starting_structure": "a calculated one from the Materials Project"}, "values": {"magnetic_order": "ferromagnetic", "kind_of_order_is_decided_in_this_method": false, "net_moment_μB_per_formula_unit": 0.63, "magnetisation_T": 0.1, "site_moments_μB": {"Mo1": 0.11, "Ni1": 0.34, "Ni2": 0.03, "Ni3": 0.07, "Ni4": 0.33}, "spin_polarisation_at_fermi_level_percent": 20, "list_of_orders": [{"order": "parallel spins", "energy_meV_per_magnetic_atom": 0}, {"order": "spins opposed in all of the Ni1–Ni1 pairs at 7.55 Å", "energy_meV_per_magnetic_atom": 0.1}, {"order": "no moments", "energy_meV_per_magnetic_atom": 8.0}]}, "ground_state": {"method": "r²SCAN", "program": "dft", "energy_above_hull_meV_per_atom": 91}, "notes_on_the_results": {"notes": ["By their coarse meshes of k-points, the list's energies can be several meV off.", "The crystal lies 91 meV per atom above another structure of this formula, one from our own calculations in space group R-3m.", "The magnetic order is undecided, since the lowest states are too close to rank with confidence. One of them has opposed spins and no net moment, and the values are for another. DFT often gives a metal weak moments that the real one lacks, so this one's may not be real.", "No state is clearly lower than this one, of those found from 11 collinear starts. The list's distances and energies, per magnetic atom, are from rougher runs with fewer k-points, on the structure relaxed from parallel spins. With the full k-points, and relaxed only where that promised a gain, the best other state lies 0.1 meV per magnetic atom lower. That is so slight that parallel spins are shown by convention. The atoms that count as magnetic here are half of the Ni."]}}